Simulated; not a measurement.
{"formula": "Cu2MgSiTeSe3", "space_group": "Cm", "property": "refractive index and optical absorption", "method": {"name": "r²SCAN by independent particles, moved to HSE06's gap, without excitons, local fields, phonons or spin–orbit coupling", "program": "dft", "known_error": "In our tests on 54 crystals with direct gaps over 1.2 eV, it missed the refractive index measured below the gap by 3% on average, while Abbe numbers were about a quarter too high, and absorption near the edge was often only half the measured."}, "notes": ["If p, d or f levels of Te form a band edge, spin–orbit coupling mixes them, which can shrink the spread between polarisations.", "The onsets share the error of HSE06's gap. In our tests on 80 compounds of Cu or Ag, HSE06 missed the measured gap by 0.35 eV on average, and was usually too narrow.", "The remaining notes are on the crystal's structure and ground state.", "r²SCAN puts Cu's and Ag's filled d levels too high, so such a compound's gap is typically 0.6 to 1.1 eV too narrow, and can close."], "caution": "Some of these results are doubtful; see the notes after them.", "structure": {"cell": {"a": 8.221, "b": 8.182, "c": 6.846, "beta": 125.95}, "sites": [["Cu", "4b", 0, 0.2374, 0], ["Mg", "2a", 0.4959, 0, 0.4671], ["Si", "2a", 0.9797, 0, 0.4823], ["Te", "2a", 0.3571, 0, 0.7535], ["Se", "2a", 0.885, 0, 0.7397], ["Se", "4b", 0.3611, 0.2746, 0.2292]], "relaxed_in": "r²SCAN", "starting_structure": "a calculated one from the Open Quantum Materials Database"}, "values": {"refractive_index_at_long_wavelengths": 2.68, "electronic_permittivity": 7.17, "refractive_index_at_589_nm": 3.02, "refractive_index_at_589_nm_by_polarisation": {"along b": 2.89, "along a": 2.99, "perpendicular to the ab plane": 3.18}, "birefringence_at_long_wavelengths": 0.123, "birefringence_at_589_nm": 0.283, "abbe_number": null, "onset_of_direct_absorption_at_1_per_μm_eV": 1.93, "onset_above_band_gap_eV": 0.15, "onset_of_direct_absorption_at_10_per_μm_eV": 2.76, "direct_absorption_at_589_nm_per_μm": 2.6, "efficiency_of_an_ideal_solar_cell_0.5_μm_thick_by_direct_absorption_percent": 22.8}, "ground_state": {"method": "r²SCAN", "program": "dft", "energy_above_hull_meV_per_atom": 49, "magnetic_order": "none"}, "notes_on_the_results": {"notes": ["Every transition is moved up by 0.66 eV, which makes the least direct gap 1.78 eV, as in HSE06. That is also its band gap.", "The transition across r²SCAN's least direct gap, at Γ, is allowed: its Kane energy 2|p|²/m is 1.08 eV, as a mean over polarisations. Another strong transition lies only 0.10 eV higher, and isn't counted.", "Some polarisation reaches 1 per μm at 1.83 eV, and at 2.00 eV all of them do, a spread of 0.17 eV. The first polarisation lies along b and the last nearly perpendicular to the ab plane, 90° apart.", "Up to 9 eV, the mean ε₂, smoothed, has peaks of 4.1 at 3.1 eV, 8.6 at 4.5 eV and 9.1 at 7.0 eV.", "Light of 589 nm lies above the direct gap, so the index there is the real part of a complex one, which we haven't tested and which can change fast with the wavelength. The mean index rises by 0.1889 from 656 to 486 nm, for an Abbe number of 10.7, which doesn't count, since the crystal absorbs at or near those wavelengths.", "Sunlight (AM1.5G) offers 20.2 mA/cm² above the band gap of 1.78 eV, of which a film 500 nm thick on a mirror, with no reflection at its front, absorbs 16.8. With only the radiative loss of a perfect absorber with that gap, a film's efficiency would be 22.8%.", "Spin–orbit coupling, which is left out, narrows the least direct gap by 0.08 eV, and may move the onsets by as much."]}, "run_times": {"this_property": ["HSE06 single point with band energies (8 atoms, 75 k-points, bands at 4 k-points): 34 s on 16 vCPUs (AMD EPYC).", "r²SCAN single point with independent-particle optics, 2 runs (8 atoms, 100 k-points): 14 s (1 k-point for the optics, 13 empty bands) and 6.3 min (36 empty bands) on 4 vCPUs (AMD EPYC).", "Together these used 35 vCPU-minutes."]}}